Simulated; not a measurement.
{"formula": "Cs2ZrSe3", "space_group": "Cmcm", "property": "relaxed structure and formation energy", "method": {"name": "r²SCAN+rVV10", "program": "dft", "known_error": "On compounds with a large volume per atom in our tests, it missed measured formation enthalpies by 0.06 eV per atom and volumes by 1.7% on average. Its competing phases and elements may have used one too. Put on one zero, their energies agreed within 0.13 meV per atom in nine of ten, but about one magnetic run in fifty ended in another state."}, "notes": ["A learned potential took the relaxation's first steps, and DFT finished it. No distortion of lower symmetry was looked for, except any that an order of spins or orbitals brings, so the crystal may be unstable against one.", "The hull is built from a list of measured and predicted phases of these elements, in the same method. Most of those were relaxed by a learned potential and then loosely by DFT, which in a few left the potential's cell as it was.", "In our tests the cohesive energies of 22 transition metals missed by 0.4 eV per atom on average, and a compound carries its elements' errors in proportion.", "A label such as Se1 counts that element's sites, in the structure's order.", "The formation energy is relative to bcc Cs, ω-Zr (lower in r²SCAN+rVV10 than its usual form) and trigonal Se.", "The gap in r²SCAN+rVV10 is typically 20 to 30% too narrow, by our tests."], "values": {"formation_energy_eV_per_atom": -1.641, "energy_above_hull_meV_per_atom": 0, "cohesive_energy_eV_per_atom": 4.25, "band_gap_eV": 1.67, "gap_is_direct": true, "least_direct_gap_eV": 1.67, "density_g_per_cm3": 4.47, "volume_Å3_per_atom": 36.81, "magnetic_order": "none", "dimensions_of_bonding": 3, "is_polar": false, "nearest_neighbours_Å": {"Zr–Se": 2.48, "Cs–Se": 3.59}, "neighbours": {"Cs": "7 Se at 3.59 to 4.09 Å and 1 Cs at 4.00 Å [1 more Se at 4.81 Å]", "Zr": "5 Se (1 at 2.48 and 4 at 2.65 Å) [ZrSe₅ square pyramid]", "Se1": "1 Zr at 2.48 Å and 6 Cs (2 at 3.66 and 4 at 4.09 Å)", "Se2": "2 Zr at 2.65 Å (94° apart) and 4 Cs (2 at 3.59 and 2 at 3.67 Å)"}, "shortest_distances_of_other_pairs_Å": {"Zr–Zr": 3.89}, "lowest_mixture_of_other_formulas": [{"formula": "Cs4ZrSe4", "space_group": "P-1", "share_of_atoms": 0.643, "formation_energy_eV_per_atom": -1.55, "structure_is_from": "our own calculations"}, {"formula": "CsZr2Se4", "space_group": "P2_1/m", "share_of_atoms": 0.25, "formation_energy_eV_per_atom": -1.656, "structure_is_from": "our own calculations"}, {"formula": "CsZr2Se6", "space_group": "Immm", "share_of_atoms": 0.107, "formation_energy_eV_per_atom": -1.381, "structure_is_from": "our own calculations"}], "energy_above_that_mixture_meV_per_atom": -83}, "structure": {"cell": {"a": 13.004, "b": 9.535, "c": 7.125}, "sites": [["Cs", "8g", 0.1539, 0.1642, 0.25], ["Zr", "4c", 0, 0.5821, 0.25], ["Se", "4c", 0, 0.8426, 0.25], ["Se", "8e", 0.3612, 0, 0]], "relaxed_in": "r²SCAN+rVV10", "before_relaxation": {"source": "a calculated one from the Materials Project", "space_group": "Cmcm", "cell": {"a": 13.247, "b": 9.586, "c": 7.183}, "sites": [["Cs", "8g", 0.1552, 0.1628, 0.25], ["Zr", "4c", 0, 0.5822, 0.25], ["Se", "4c", 0, 0.8416, 0.25], ["Se", "8e", 0.364, 0, 0]]}}, "notes_on_the_results": {"notes": ["Through its 5 Se, Zr shares edges with 2 Zr. That count leaves out Cs.", "Learned potentials relaxed some other structures of this formula and put them higher, and DFT didn't calculate them. The nearest is in space group C2/m, and is estimated to lie about 105 meV per atom higher.", "The relaxed crystal is itself among the listed phases, one from the Materials Project, and the Materials Project or the COD lists a sample in its space group.", "No moments survive from a start with parallel spins.", "The band gap is direct, at the zone-boundary point k = (1, 0, 0). Here k is in the reciprocal axes of the conventional cell."]}, "run_times": {"relaxation_and_ground_state": ["r²SCAN+rVV10 single point (12 atoms, 24 k-points, spin-polarised): 10 s on 4 vCPUs (Intel Xeon 6975P-C).", "r²SCAN+rVV10 relaxation, 2 runs (12 atoms): 55 s (24 k-points, 7 steps) and 79 s (90 k-points, 2 steps) on 4 vCPUs (AMD EPYC).", "r²SCAN+rVV10 single point with band energies, 2 runs (12 atoms, 24 k-points): 13 s (bands at 4 k-points) and 22 s (bands at 58 k-points) on 4 vCPUs.", "Together these used 12 vCPU-minutes."]}}